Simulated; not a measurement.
{"material": "amorphous Fe₃₉Co₃₁B₂₀Si₁₀", "nominal_atomic_percent": {"B": 20.0, "Co": 31.0, "Fe": 39.0, "Si": 10.0}, "how_its_cells_were_made": "The learned potential PET-OMat-S 1.0 cooled 4 melts of about 100 atoms (starting temperature 2600 to 2900 K) at 72 to 79 K/ps, with its pressure corrected to DFT's, to 45% of their starting temperature, and then to 300 K in a few ps. VASP, in r²SCAN at one k-point, with collinear spin from a ferromagnetic start, then relaxed each glass's atoms and volume at 0 K. So fast a quench leaves more disorder than a real glass has, and the composition may really crystallise or unmix.", "cell": "Number 1 of 4. One cell's values scatter about the glass's.", "atoms_in_the_cell": {"B": 20, "Co": 30, "Fe": 38, "Si": 10}, "structure": {"method": "A learned potential's quench, relaxed in r²SCAN by VASP.", "cubic_cell_side_angstrom": 9.986, "positions_angstrom": {"B": [[3.21, 2.98, 4.47], [0.69, 9.9, 7.29], [5.94, 8.08, 6.62], [6.19, 1.97, 5.05], [9.38, 4.62, 8.69], [1.45, 4.86, 5.17], [8.61, 8.04, 9.42], [6.19, 5.68, 8.34], [8.17, 2.81, 0.76], [9.18, 9.64, 2.24], [7.53, 1.03, 4.49], [3.48, 8.88, 8.93], [3.76, 2.56, 7.69], [0.43, 3.17, 8.34], [0.36, 6.44, 1.64], [0.36, 6.12, 7.88], [3.31, 5.76, 8.96], [3.34, 4.02, 9.24], [7.54, 1.01, 7.71], [5.89, 0.4, 8.23]], "Co": [[5.85, 2.2, 7.45], [7.76, 9.36, 0.72], [7.56, 3.02, 3.81], [2.14, 2.47, 8.92], [6.34, 3.41, 1.51], [5.39, 9.13, 9.88], [8.07, 6.57, 3.96], [2.28, 3.37, 6.34], [4.15, 1.03, 9.11], [4.52, 9.37, 7.19], [2.97, 9.39, 0.85], [7.33, 4.19, 7.52], [5.0, 2.96, 3.51], [9.95, 4.42, 6.77], [9.63, 6.31, 9.83], [0.82, 5.66, 3.39], [0.99, 9.42, 5.37], [4.98, 5.13, 9.88], [8.04, 2.3, 6.13], [0.33, 1.82, 6.85], [6.41, 6.04, 1.76], [4.58, 7.12, 8.26], [1.62, 9.94, 9.05], [6.84, 1.33, 9.77], [5.93, 3.8, 5.65], [4.27, 6.75, 3.2], [2.01, 7.3, 9.25], [5.56, 0.47, 3.7], [8.58, 2.63, 8.7], [0.08, 3.38, 4.66]], "Fe": [[1.94, 3.55, 2.9], [4.14, 7.19, 0.76], [6.41, 0.11, 6.0], [1.39, 9.91, 2.84], [0.34, 8.63, 0.7], [0.16, 6.63, 5.69], [3.89, 9.01, 2.88], [8.21, 6.35, 7.84], [3.27, 1.39, 3.04], [5.72, 8.02, 4.5], [8.82, 9.94, 6.12], [7.24, 8.87, 8.06], [6.23, 6.08, 6.26], [3.65, 3.01, 1.04], [9.57, 1.22, 0.93], [2.57, 0.89, 7.05], [9.9, 8.11, 3.56], [0.26, 3.75, 0.57], [8.61, 5.0, 2.16], [2.25, 5.94, 6.83], [4.26, 1.78, 5.66], [8.39, 7.39, 1.69], [6.7, 7.13, 9.76], [2.33, 5.33, 1.0], [3.62, 4.97, 4.78], [9.46, 1.0, 3.93], [9.94, 8.09, 7.77], [2.33, 8.38, 7.07], [1.55, 4.79, 8.75], [4.47, 4.59, 7.38], [6.21, 5.13, 3.83], [9.2, 0.21, 8.77], [2.03, 7.55, 2.11], [7.46, 1.24, 2.23], [7.67, 9.13, 3.63], [7.58, 4.72, 9.89], [7.9, 7.81, 5.89], [2.32, 7.53, 4.51]], "Si": [[5.36, 3.05, 9.39], [9.5, 2.86, 2.56], [5.06, 1.06, 1.42], [1.88, 1.5, 0.99], [3.42, 9.65, 5.06], [4.13, 7.05, 5.98], [4.44, 4.79, 2.19], [6.06, 8.31, 2.03], [1.63, 1.63, 4.79], [8.16, 4.75, 5.36]]}}, "density": {"method": "The volume that VASP's r²SCAN gave after the learned potential's quench.", "known_error": "Against 31 measured amorphous metals it was 3% high on average, and its root-mean-square error in a change was 9%.", "g_per_cm3": 7.31}}